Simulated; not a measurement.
{"material": "amorphous Ga₀.₇Al₀.₃O₁.₀₉N₀.₂₇ on GaN", "family": "amorphous insulators on GaN and silicon carbide", "design": {"channel": "GaN", "host": "Ga", "guest": "Al", "share": 0.3, "nitrogen": 0.2}, "what": "one cell of amorphous Ga₀.₇Al₀.₃O₁.₀₉N₀.₂₇", "formula": "Al16Ga37N15O57", "method": "Quenched from the melt with the learned potential PET-MAD, which also gave the vibrations, and relaxed with its cell in r²SCAN (our DFT code). The gap with vibrations is from one snapshot, so its difference from the gap at rest is noisy. A gap is at Γ. It passes over one filled level for every 20 anions, and up to as many empty ones that are spread over fewer than ten atoms. The optical permittivity is from r²SCAN in VASP.", "check_against_measurements": {"summary": "Barriers for holes were compared with 18 photoemission values from three groups, mostly of simple oxides on GaN. A change of insulator within one group's values was 0.63 eV off, against 1.03 eV for predicting no change, but among the metal oxides alone it was hardly better than predicting no change. Barriers for electrons failed the same check (1.6 eV off, no better than no change), and oxynitrides, the interface's own dipole and the other properties are unchecked.", "properties": {"barrier for holes": {"bar": "missed, with an error in a change of 0.63 eV, where 0.5 was allowed and predicting no change gives 1.03", "least_change_taken_as_resolved": "0.65 eV"}}, "failed": {"barrier for electrons": "an error in a change of 1.63 eV, against a bar of 0.50 and 1.60 for predicting no change"}}, "known_limit": "Against 12 measured cases on GaN and SiC, ten of this method's conduction edges were within about 0.8 eV, as often high as low. MgO's was about 3 eV too low, and that of an oxide of Al and Ti 1.5 eV too high. So a change in the barrier for electrons between insulators was no better than predicting none.", "caveats": ["By our own rule, a cell is partly crystallised if its cations' strongest Bragg peak is over half a perfect crystal's. Glassy ones have 0.15 to 0.4 of it, and some lie between.", "The hybrid's gaps of these glasses can miss those of real films by about 2 eV either way. Silica's is 9.9 eV against a measured 8.9 (Afanas'ev and Stesmans, 2000), and MgO's barriers on GaN are 2.3 eV for holes and 0.1 for electrons, against a measured 1.2 and 2.8 (Supardan and colleagues, 2019)."], "quench_ps": 14.7, "partly_crystallised": false, "density_g_cm3": 4.424, "optical_permittivity_zz": 3.571, "gap_ev": {"r2scan": 2.413, "hse06": 3.373, "dielectric_dependent_pbe0": 4.371, "dielectric_dependent_pbe0_with_vibrations": 4.144}, "cations": {"Al": {"anions_around": 4.375, "median_bond_angstrom": 1.798}, "Ga": {"anions_around": 4.081, "median_bond_angstrom": 1.893}}, "largest_force_left_ev_angstrom": 0.022, "structure_from_learned_potential": {"lattice_angstrom": [[11.569, 0.0, 0.0], [0.0, 11.569, 0.0], [0.0, 0.0, 11.569]], "sites_fractional": [["O", 0.2518, 0.1292, 0.4559], ["O", 0.077, 0.9173, 0.0601], ["O", 0.1483, 0.5334, 0.7311], ["N", 0.9138, 0.4673, 0.3423], ["Al", 0.8383, 0.0787, 0.8712], ["O", 0.0137, 0.4931, 0.9646], ["Ga", 0.7021, 0.5172, 0.9098], ["O", 0.0682, 0.9626, 0.5981], ["Al", 0.0767, 0.4437, 0.8352], ["O", 0.7082, 0.8568, 0.7886], ["O", 0.9271, 0.5646, 0.5803], ["O", 0.557, 0.3427, 0.9305], ["Ga", 0.0071, 0.8713, 0.7256], ["N", 0.9723, 0.7784, 0.8473], ["Al", 0.146, 0.7946, 0.3545], ["O", 0.3503, 0.997, 0.628], ["Al", 0.2166, 0.2039, 0.8351], ["Al", 0.301, 0.5536, 0.7165], ["Al", 0.8887, 0.5813, 0.041], ["Al", 0.6507, 0.1417, 0.6923], ["Ga", 0.3534, 0.2021, 0.1315], ["Ga", 0.0642, 0.4123, 0.333], ["Ga", 0.3903, 0.1267, 0.3916], ["Ga", 0.1361, 0.2327, 0.4821], ["O", 0.9467, 0.0278, 0.7752], ["Ga", 0.8234, 0.1663, 0.5168], ["Ga", 0.7277, 0.8007, 0.6305], ["O", 0.2417, 0.8121, 0.4718], ["Al", 0.3646, 0.7198, 0.4822], ["O", 0.4558, 0.3428, 0.4872], ["O", 0.828, 0.2183, 0.361], ["Ga", 0.7136, 0.0085, 0.0946], ["O", 0.8009, 0.6187, 0.1832], ["N", 0.7148, 0.1865, 0.0841], ["Ga", 0.761, 0.5273, 0.6243], ["O", 0.197, 0.1264, 0.1456], ["Ga", 0.7881, 0.3758, 0.3813], ["Al", 0.4942, 0.9419, 0.5733], ["O", 0.3655, 0.4611, 0.3234], ["O", 0.3831, 0.6676, 0.7804], ["O", 0.8855, 0.8331, 0.6147], ["O", 0.8458, 0.7429, 0.4087], ["Ga", 0.0886, 0.6332, 0.2034], ["Ga", 0.839, 0.2913, 0.0435], ["N", 0.682, 0.0464, 0.2604], ["O", 0.7919, 0.6581, 0.9471], ["O", 0.3098, 0.9231, 0.0964], ["N", 0.4535, 0.2146, 0.2707], ["O", 0.1592, 0.1924, 0.6962], ["O", 0.7633, 0.4538, 0.7745], ["N", 0.7857, 0.4467, 0.0396], ["Al", 0.0633, 0.1799, 0.1979], ["Ga", 0.8464, 0.3191, 0.762], ["O", 0.6535, 0.1593, 0.5315], ["O", 0.4752, 0.9963, 0.4271], ["N", 0.4591, 0.1217, 0.0411], ["O", 0.9888, 0.3806, 0.7266], ["Ga", 0.5172, 0.7141, 0.2396], ["N", 0.8385, 0.966, 0.988], ["Ga", 0.9259, 0.6058, 0.4229], ["N", 0.65, 0.3676, 0.2778], ["Ga", 0.0327, 0.1083, 0.67], ["Ga", 0.2953, 0.4772, 0.1827], ["Ga", 0.0557, 0.4694, 0.6061], ["O", 0.285, 0.3419, 0.0976], ["Ga", 0.2204, 0.9154, 0.594], ["Ga", 0.4934, 0.3664, 0.3282], ["N", 0.1564, 0.4043, 0.4894], ["Al", 0.3956, 0.0473, 0.765], ["O", 0.3697, 0.1905, 0.8065], ["O", 0.9882, 0.1913, 0.5413], ["O", 0.4504, 0.7949, 0.585], ["O", 0.4064, 0.7064, 0.3426], ["N", 0.36, 0.584, 0.5679], ["O", 0.5719, 0.2725, 0.7058], ["O", 0.1577, 0.3322, 0.902], ["Ga", 0.3157, 0.8064, 0.8271], ["O", 0.952, 0.0768, 0.2005], ["Ga", 0.0728, 0.7781, 0.9671], ["Ga", 0.5021, 0.6562, 0.6599], ["Ga", 0.6267, 0.9466, 0.3768], ["Ga", 0.5872, 0.1992, 0.9819], ["O", 0.201, 0.0728, 0.9078], ["N", 0.4291, 0.9219, 0.8596], ["O", 0.0705, 0.6579, 0.3648], ["Al", 0.8368, 0.0732, 0.3035], ["Ga", 0.113, 0.3843, 0.0546], ["O", 0.8432, 0.0144, 0.4443], ["Al", 0.5977, 0.9464, 0.8457], ["O", 0.3574, 0.4231, 0.7524], ["N", 0.1318, 0.4795, 0.1953], ["Al", 0.1965, 0.0114, 0.0431], ["O", 0.5595, 0.579, 0.9005], ["O", 0.4595, 0.7658, 0.0944], ["O", 0.8038, 0.1866, 0.6823], ["Al", 0.9403, 0.9506, 0.1105], ["Ga", 0.9305, 0.8827, 0.4689], ["O", 0.0883, 0.2539, 0.3245], ["Ga", 0.4608, 0.3275, 0.8077], ["O", 0.6062, 0.9307, 0.0042], ["N", 0.6617, 0.6531, 0.6398], ["Ga", 0.6255, 0.1999, 0.2281], ["O", 0.9979, 0.6876, 0.0856], ["O", 0.8703, 0.2304, 0.8955], ["Ga", 0.5993, 0.3166, 0.5554], ["O", 0.0439, 0.899, 0.3641], ["Ga", 0.8223, 0.8111, 0.9], ["O", 0.6354, 0.8023, 0.2942], ["Ga", 0.6977, 0.4889, 0.1725], ["O", 0.5455, 0.0246, 0.7006], ["Ga", 0.7862, 0.7546, 0.2604], ["O", 0.3318, 0.5943, 0.083], ["O", 0.9967, 0.2805, 0.1016], ["Ga", 0.4464, 0.9616, 0.0228], ["Al", 0.3017, 0.7634, 0.0998], ["O", 0.1926, 0.8342, 0.7292], ["O", 0.6449, 0.9029, 0.5324], ["O", 0.6782, 0.0918, 0.8462], ["Ga", 0.482, 0.6118, 0.0268], ["O", 0.1997, 0.7521, 0.2149], ["N", 0.7341, 0.3977, 0.5323], ["O", 0.845, 0.8876, 0.2074], ["O", 0.5605, 0.5742, 0.1667], ["O", 0.2307, 0.7577, 0.9596], ["Ga", 0.322, 0.4503, 0.485]]}, "structure_after_r2scan": {"lattice_angstrom": [[11.357, -0.024, 0.121], [-0.024, 11.569, -0.181], [0.121, -0.181, 11.811]], "sites_fractional": [["O", 0.2529, 0.1342, 0.4544], ["O", 0.076, 0.9148, 0.057], ["O", 0.1501, 0.5316, 0.734], ["N", 0.9115, 0.4711, 0.3482], ["Al", 0.8381, 0.0751, 0.8766], ["O", 0.0139, 0.4938, 0.9655], ["Ga", 0.6962, 0.5074, 0.9134], ["O", 0.0666, 0.9631, 0.5985], ["Al", 0.0792, 0.442, 0.8369], ["O", 0.7079, 0.852, 0.7864], ["O", 0.9278, 0.5652, 0.5832], ["O", 0.5636, 0.3452, 0.9259], ["Ga", 0.0067, 0.8723, 0.7287], ["N", 0.9715, 0.7765, 0.845], ["Al", 0.1504, 0.7971, 0.3551], ["O", 0.3513, 0.0006, 0.6242], ["Al", 0.2135, 0.2009, 0.8432], ["Al", 0.3044, 0.5526, 0.7155], ["Al", 0.8873, 0.5816, 0.0394], ["Al", 0.6533, 0.1392, 0.6911], ["Ga", 0.3517, 0.2047, 0.1366], ["Ga", 0.065, 0.4196, 0.3341], ["Ga", 0.3951, 0.1272, 0.392], ["Ga", 0.1321, 0.2346, 0.4697], ["O", 0.9443, 0.0262, 0.7756], ["Ga", 0.8234, 0.1687, 0.5129], ["Ga", 0.7294, 0.7984, 0.6256], ["O", 0.2402, 0.8085, 0.4755], ["Al", 0.3636, 0.7159, 0.484], ["O", 0.4548, 0.3396, 0.4846], ["O", 0.8288, 0.2148, 0.3605], ["Ga", 0.7058, 0.0117, 0.0907], ["O", 0.8056, 0.6177, 0.1851], ["N", 0.7119, 0.1875, 0.0821], ["Ga", 0.7621, 0.5222, 0.6279], ["O", 0.1972, 0.1272, 0.1488], ["Ga", 0.7877, 0.3743, 0.3834], ["Al", 0.4969, 0.9416, 0.5694], ["O", 0.3624, 0.4574, 0.3246], ["O", 0.3845, 0.6713, 0.7746], ["O", 0.8886, 0.8332, 0.6148], ["O", 0.8461, 0.7458, 0.4127], ["Ga", 0.0847, 0.6389, 0.2022], ["Ga", 0.839, 0.2914, 0.0415], ["N", 0.6828, 0.0447, 0.256], ["O", 0.7884, 0.655, 0.9502], ["O", 0.3101, 0.9241, 0.0916], ["N", 0.4556, 0.2118, 0.2702], ["O", 0.1552, 0.1881, 0.7099], ["O", 0.7605, 0.4507, 0.7753], ["N", 0.7836, 0.4456, 0.0393], ["Al", 0.0603, 0.1855, 0.1942], ["Ga", 0.8456, 0.3155, 0.7644], ["O", 0.652, 0.1551, 0.5324], ["O", 0.478, 0.9961, 0.4271], ["N", 0.4541, 0.13, 0.0359], ["O", 0.9891, 0.3807, 0.7292], ["Ga", 0.5157, 0.7132, 0.2416], ["N", 0.8357, 0.9631, 0.9906], ["Ga", 0.9263, 0.6095, 0.4296], ["N", 0.6531, 0.3688, 0.2792], ["Ga", 0.0287, 0.1095, 0.6689], ["Ga", 0.2957, 0.4819, 0.1868], ["Ga", 0.0554, 0.4693, 0.6107], ["O", 0.2869, 0.3446, 0.1026], ["Ga", 0.2203, 0.9156, 0.5948], ["Ga", 0.4934, 0.365, 0.3293], ["N", 0.153, 0.4053, 0.4884], ["Al", 0.396, 0.0482, 0.7599], ["O", 0.3693, 0.1901, 0.8089], ["O", 0.991, 0.1893, 0.5403], ["O", 0.4501, 0.7953, 0.583], ["O", 0.4051, 0.6996, 0.346], ["N", 0.3599, 0.5822, 0.5676], ["O", 0.5718, 0.2693, 0.7053], ["O", 0.1616, 0.3355, 0.9054], ["Ga", 0.3135, 0.8078, 0.825], ["O", 0.9513, 0.0792, 0.1948], ["Ga", 0.0713, 0.7755, 0.9632], ["Ga", 0.5022, 0.6582, 0.6538], ["Ga", 0.6316, 0.9465, 0.3754], ["Ga", 0.5867, 0.2036, 0.9808], ["O", 0.1973, 0.0747, 0.9168], ["N", 0.4263, 0.9263, 0.8538], ["O", 0.0706, 0.6621, 0.3631], ["Al", 0.8399, 0.0651, 0.3018], ["Ga", 0.114, 0.3898, 0.0557], ["O", 0.8418, 0.0137, 0.4419], ["Al", 0.5972, 0.9459, 0.8413], ["O", 0.3668, 0.4261, 0.7489], ["N", 0.1286, 0.4846, 0.1963], ["Al", 0.1945, 0.0119, 0.0457], ["O", 0.5559, 0.5778, 0.904], ["O", 0.4612, 0.7632, 0.1013], ["O", 0.8071, 0.1846, 0.6784], ["Al", 0.9377, 0.9485, 0.1094], ["Ga", 0.9355, 0.8881, 0.4738], ["O", 0.0861, 0.2598, 0.3196], ["Ga", 0.4615, 0.3277, 0.8089], ["O", 0.6004, 0.9332, 0.9975], ["N", 0.6632, 0.6502, 0.6324], ["Ga", 0.6298, 0.2, 0.2286], ["O", 0.9988, 0.6891, 0.0826], ["O", 0.8693, 0.229, 0.8943], ["Ga", 0.5962, 0.3115, 0.5575], ["O", 0.0512, 0.9054, 0.3696], ["Ga", 0.8176, 0.8048, 0.8986], ["O", 0.6375, 0.8007, 0.2944], ["Ga", 0.6995, 0.4883, 0.1756], ["O", 0.549, 0.0212, 0.698], ["Ga", 0.7931, 0.7544, 0.2654], ["O", 0.3269, 0.594, 0.0833], ["O", 0.9966, 0.2827, 0.0994], ["Ga", 0.4411, 0.972, 0.0127], ["Al", 0.3013, 0.7649, 0.0968], ["O", 0.1909, 0.8402, 0.7295], ["O", 0.6479, 0.8989, 0.5281], ["O", 0.6784, 0.0913, 0.8449], ["Ga", 0.4825, 0.6109, 0.0324], ["O", 0.2003, 0.7567, 0.214], ["N", 0.7353, 0.391, 0.5348], ["O", 0.8562, 0.8871, 0.2172], ["O", 0.5582, 0.5701, 0.1682], ["O", 0.2331, 0.7554, 0.9569], ["Ga", 0.3201, 0.4484, 0.4842]]}, "run_times": ["r²SCAN and HSE06 on the channel's crystal in our DFT code (4 atoms): 11 s on 16 vCPUs (Intel Xeon).", "melt, quench and vibrations of the glass with PET-MAD, 6 runs (125 atoms): 2,813 to 3,602 s each on 4 vCPUs (AMD EPYC).", "r²SCAN relaxation of the glass in our DFT code, 6 runs (125 atoms): 126 to 528 s each on 16 vCPUs (AMD EPYC, Intel Xeon).", "levels of the glass in our DFT code, once with HSE06 and twice with dielectric-dependent PBE0, 6 runs (125 atoms): 304 to 1,065 s each on 16 vCPUs (AMD EPYC, Intel Xeon).", "melt and quench of the insulator on the channel with PET-MAD, 10 runs (311 atoms): 1,189 to 2,128 s each on 16 vCPUs (AMD EPYC).", "r²SCAN relaxation of the stack in our DFT code, 10 runs (401 atoms): 389 to 1,259 s each on 16 vCPUs (AMD EPYC, Intel Xeon)."]}